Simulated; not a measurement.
{"formula": "BPO4", "space_group": "I-4", "property": "infrared spectrum", "method": {"name": "r²SCAN, from the harmonic vibrations at Γ and the Born charges", "program": "dft", "known_error": "In our tests of r²SCAN on 200 measured infrared and Raman lines of 41 crystals, half of the frequencies were within 1.6% and nine in ten within 7%, soft ones worst, but no intensity was compared with a measurement."}, "notes": ["By symmetry, the optical modes are 3A, seen in Raman spectra alone; and 4B + 4E, seen in both Raman and infrared spectra.", "The lines are at their harmonic, transverse frequencies. Stability away from Γ wasn't calculated. Intensities are areas, averaged over directions and for a mole of the formula as it's written. A relative one has the largest as 100, and is null where symmetry forbids the line. Brackets give the direction of the field that is absorbed. Only the main shares of the kinetic energy are given. A line with no motion named may still stretch bonds.", "The remaining notes are on the crystal's structure and ground state.", "The gap in r²SCAN is typically 20 to 30% too narrow, by our tests."], "caution": "Some of these results are doubtful; see the notes after them.", "structure": {"cell": {"a": 4.351, "c": 6.66}, "sites": [["B", "2a", 0, 0, 0], ["P", "2c", 0, 0.5, 0.25], ["O", "8g", 0.1387, 0.2414, 0.1231]], "relaxed_in": "r²SCAN", "starting_structure": "a measured one from the Crystallography Open Database"}, "values": {"infrared_active_lines": 8, "strongest_line_cm-1": 1074, "its_intensity_km_per_mol": 1792, "total_intensity_km_per_mol": 5994, "highest_polar_longitudinal_frequency_cm-1": 1273, "lines": [{"frequency_cm-1": 239, "symmetry": "E (⊥ c)", "relative_intensity": 1, "raman_active": true, "kinetic_energy": "O 98%"}, {"frequency_cm-1": 458, "symmetry": "A", "relative_intensity": null, "raman_active": true, "kinetic_energy": "O 100%"}, {"frequency_cm-1": 483, "symmetry": "A", "relative_intensity": null, "raman_active": true, "kinetic_energy": "O 100%"}, {"frequency_cm-1": 538, "symmetry": "B (∥ c)", "relative_intensity": 22, "raman_active": true, "kinetic_energy": "O 68%, P 28%"}, {"frequency_cm-1": 601, "symmetry": "B (∥ c)", "relative_intensity": 3, "raman_active": true, "kinetic_energy": "O 93%"}, {"frequency_cm-1": 617, "symmetry": "E (⊥ c)", "relative_intensity": 34, "raman_active": true, "kinetic_energy": "O 56%, P 30%"}, {"frequency_cm-1": 913, "symmetry": "B (∥ c)", "relative_intensity": 35, "raman_active": true, "kinetic_energy": "B 80%", "motion": "stretches B–O"}, {"frequency_cm-1": 926, "symmetry": "E (⊥ c)", "relative_intensity": 84, "raman_active": true, "kinetic_energy": "B 75%, O 17%", "motion": "stretches B–O"}, {"frequency_cm-1": 1052, "symmetry": "B (∥ c)", "relative_intensity": 55, "raman_active": true, "kinetic_energy": "O 68%, P 32%", "motion": "stretches P–O"}, {"frequency_cm-1": 1074, "symmetry": "E (⊥ c)", "relative_intensity": 100, "raman_active": true, "kinetic_energy": "O 68%, P 32%", "motion": "stretches P–O"}, {"frequency_cm-1": 1128, "symmetry": "A", "relative_intensity": null, "raman_active": true, "kinetic_energy": "O 100%", "motion": "stretches P–O"}]}, "ground_state": {"method": "r²SCAN", "program": "dft", "energy_above_hull_meV_per_atom": 0, "magnetic_order": "none"}, "notes_on_the_results": {"notes": ["The second strongest line, at 926 cm⁻¹, is 84% as strong as the strongest, so a small error could make them change places.", "The Born charges, as means over directions and each element's atoms, are 2.78 for B, 3.76 for P and −1.64 for O."]}, "run_times": {"this_property": ["r²SCAN DFPT Γ-point phonons, permittivity and Born charges with their ground state (6 atoms, 144 k-points, further k-points of its own for the field's response): 12 s on 4 vCPUs (AMD EPYC)."]}}